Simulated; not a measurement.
{"formula": "Ca2La2Mg3", "space_group": "Cmmm", "property": "plasma frequency and Fermi velocity", "method": {"name": "r²SCAN", "program": "The DFT code and BoltzTraP2 26.3.1", "known_error": "In our tests on 28 metals, its plasma frequencies missed the measured ones by 13% in the median and were mostly too high, most of all in the magnets Fe and FeSn, at 1.7 and 2.6 times the measured."}, "notes": ["BoltzTraP2 interpolated the bands from 1032 irreducible k-points. The sums over the Fermi surface are at 300 K, without spin–orbit coupling. The plasma frequency is Drude's, unscreened. All electrons are taken to have one mean free path λ, which isn't calculated. Correlations that make electrons heavier are left out.", "These are the figures of the magnetic order that is given, and can change much with that order."], "caution": "The crystal's structure or ground state is in some doubt; see the notes after the results.", "values": {"plasma_frequency_eV": 2.02, "rms_fermi_velocity_1e5_m_per_s": 2.94, "resistivity_times_mean_free_path_1e-16_ohm_m2": 38.6, "lowest_plasma_frequency_eV": 1.44, "highest_plasma_frequency_eV": 2.34, "resistivity_times_mean_free_path_along_best_axis_1e-16_ohm_m2": 30.6, "resistivity_times_mean_free_path_along_worst_axis_1e-16_ohm_m2": 63.4}, "structure": {"cell": {"a": 3.998, "b": 30.768, "c": 3.884}, "sites": [["Ca", "4i", 0, 0.1958, 0], ["La", "4i", 0, 0.0653, 0], ["Mg", "2c", 0.5, 0, 0.5], ["Mg", "4j", 0, 0.3694, 0.5]], "relaxed_in": "r²SCAN", "starting_structure": "a calculated one from the Alexandria database"}, "ground_state": {"method": "r²SCAN", "program": "dft", "energy_above_hull_meV_per_atom": 53, "magnetic_order": "antiferromagnetic"}, "notes_on_the_results": {"notes": ["The plasma frequency is 2.34 eV along a, 2.17 along c and 1.44 along b, with a root mean square of 2.02. On their own k-mesh, these sums have 0.62 states per eV and atom at the Fermi level.", "The resistivity times λ is 30.6 × 10⁻¹⁶ Ω m² along a, 34.2 along c and 63.4 along b, with a harmonic mean of 38.6.", "The remaining notes are on the crystal's structure and ground state.", "Only some starts reach its moments, and DFT often gives such a metal moments that the real one lacks, so this one's may not be real."]}, "run_times": {"this_property": ["r²SCAN single point with band energies, 7 runs (7 atoms, 400 k-points, spin-polarised): from 67 s (bands at 70 k-points) to 1.9 min (bands at 1,032 k-points) on 16 vCPUs (AMD EPYC), summing to 10 min.", "BoltzTraP2, band interpolation and Boltzmann transport, 4 runs (7 atoms, 12 bands): from 5 s (70 irreducible k-points) to 11 s (1,032 irreducible k-points) on 4 vCPUs (AMD EPYC), summing to 26 s.", "Together these used 2.8 vCPU-hours."]}}